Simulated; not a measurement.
{"formula": "Zr9Re4B", "space_group": "P6_3/mmc", "property": "Bader charges", "method": {"name": "r²SCAN, with Bader's analysis of the density", "program": "our DFT code", "known_error": "In our tests on over 100 crystals, our DFT code's and VASP's mean charges of an element differed by 0.01 e in the median, and by about 0.3 e at most, in perchlorates, where our DFT code's match a calculation with all the electrons."}, "notes": ["Sites are numbered by element in the order of the structure's list, and are given only where an element's atoms differ by 0.05 e or more.", "A Bader charge is not an oxidation state: in a salt it's usually smaller, and in an alloy it also counts how the atoms share the space.", "Our own script averages the atoms' charges, and gives any maximum of the density on a bond between two like atoms of a non-metal or metalloid to those atoms.", "Electrons between the atoms, as in an electride, count as an atom's unless the density has a maximum there.", "The values leave out spin–orbit coupling."], "structure": {"cell": {"a": 8.505, "c": 8.645}, "sites": [["Zr", "6h", 0.5402, 0.0804, 0.25], ["Zr", "12k", 0.2005, 0.401, 0.0557], ["Re", "2a", 0, 0, 0], ["Re", "6h", 0.8924, 0.7848, 0.25], ["B", "2c", "1/3", "2/3", 0.25]], "relaxed_in": "r²SCAN", "starting_structure": "a calculated one from the Materials Project"}, "values": {"mean_charges_e": {"Zr": 0.99, "Re": -1.65, "B": -2.29}, "charges_of_unlike_sites_e": {"Zr1": 0.68, "Zr2": 1.14, "Re1": -0.89, "Re2": -1.9}, "mean_basin_volumes_Å3": {"Zr": 17.6, "Re": 23.2, "B": 19.6}}, "ground_state": {"method": "r²SCAN", "program": "our DFT code", "energy_above_hull_meV_per_atom": 12, "magnetic_order": "none"}, "run_times": {"this_property": ["Our DFT code, r²SCAN single point with Bader charges (28 atoms, 6×6×6 k-mesh): 50 s on 16 vCPUs (AMD EPYC)."]}}